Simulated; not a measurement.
{"formula": "AgAuCl4", "space_group": "C2/c", "property": "point defect", "of": {"defect": "F on Cl's site", "site": ["Cl", "8f", 0.1206, 0.016, 0.4087]}, "method": {"name": "HSE06 supercell at one k-point, with the atoms held where r²SCAN+rVV10 left them after a search in PBEsol, and corrected for its size", "program": "VASP 6.6.1, with our DFT code for the band gap and the permittivities, and pydefect 0.10.1 for the correction", "known_error": "This sort of defect wasn't checked systematically, but donors' levels deeper than 0.1 eV were 0.3 eV from measured ones on average, and anion vacancies' 0.5 eV; it binds localised holes less deeply than our study in r²SCAN, by up to 2 eV in the widest gaps."}, "notes": ["Charges from +2 to −2 were calculated, in a supercell of 60 atoms whose images lie 11.8 Å apart. There, at one mean-value k-point, away from Γ, VASP relaxed 16 defect structures with PBEsol, and then, with r²SCAN+rVV10, the best at each charge that the defect held. A relaxation stops, often at its first step in the second functional, once it is predicted to gain under 4 meV more in the first or 8 meV in the second, and that gain is counted. One that runs out of steps may have up to 50 meV left. The size correction (after Kumagai and Oba) uses a static permittivity of 5.8 to 8.4 by axis. Of two sites it is on the one that is lowest at a charge of 0, by 0.00 eV in PBEsol. Its other charges were started only there, and on another site its levels may differ.", "An electron that might trap itself beside it wasn't sought.", "The remaining notes are on the crystal's structure and ground state.", "r²SCAN+rVV10 puts Cu's and Ag's filled d levels too high, so such a compound's gap is typically 1 to 2 eV too narrow, and can close."], "caution": "Some of these results are doubtful; see the notes after them.", "structure": {"cell": {"a": 12.405, "b": 4.024, "c": 13.041, "beta": 117.84}, "sites": [["Ag", "4e", 0, 0.4836, 0.25], ["Au", "4a", 0, 0, 0], ["Cl", "8f", 0.1206, 0.016, 0.4087], ["Cl", "8f", 0.1404, 0.3197, 0.6502]], "relaxed_in": "r²SCAN+rVV10", "starting_structure": "a measured one from the Crystallography Open Database"}, "values": {"stable_charges": null, "transition_levels": null}, "ground_state": {"method": "r²SCAN+rVV10", "program": "our DFT code", "energy_above_hull_meV_per_atom": 0, "magnetic_order": "none"}, "notes_on_the_results": {"notes": ["VASP then ran HSE06 on three of the defect's structures and on the perfect cell, with the atoms held. Those are the states that were stable in r²SCAN or might become so, and the hybrid hasn't tested any other charge. The valence-band top is the perfect cell's highest level, moved by r²SCAN's step from its k-point to the true top, and the gap of 1.8 eV is HSE06's by our DFT code. These values leave out spin–orbit coupling, which widens the ground state's gap by 0.03 eV.", "Its levels in HSE06 aren't settled, since not every run finished soundly.", "Counting from the valence-band top, the study from r²SCAN+rVV10's energies, in the same gap, has (+1/0) at 0.17 eV. That study's energy at a charge of +1 isn't plain r²SCAN's, whose self-interaction tends to spread a carrier. The trapped hole's energy is taken from its orbital, as calculated in the same structure without that carrier.", "These further numbers aren't settled. By HSE06's own states, at +1 and 0, (+1/0) lies 0.19 eV inside the valence band, and the charge is 0 throughout the gap."]}, "run_times": {"this_property": ["Our DFT code, r²SCAN single point, 2 runs (12 atoms): 18 s (36 k-points) and 40 s (162 k-points) on 4 vCPUs (AMD EPYC).", "Our DFT code, r²SCAN single point with band energies (12 atoms, 108 k-points, bands at 146 k-points): 13 s on 16 vCPUs (AMD EPYC).", "Our DFT code, r²SCAN single point with band energies (12 atoms, 108 k-points, bands at 5 k-points): 27 s on 4 vCPUs (AMD EPYC).", "Our DFT code, HSE06 single point with band energies (12 atoms, 64 k-points, bands at 1 k-point): 3.6 min on 16 vCPUs (Intel Xeon).", "Our DFT code, r²SCAN single point with band energies (12 atoms, 100 k-points, bands at 4 k-points): 12 s on 4 vCPUs (Intel Xeon).", "Our DFT code, r²SCAN DFPT Γ-point phonons, permittivity and Born charges with their ground state (12 atoms, 162 k-points, further k-points of its own for the field's response): 90 s on 16 vCPUs (Intel Xeon).", "pydefect, finite-size charge corrections, 20 runs: 1 to 3 s each on 4 vCPUs, summing to 54 s.", "Its runs, timed or not, include those on the perfect crystal, and the semilocal search for the defect's structures."]}}